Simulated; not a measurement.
{"formula": "Zr6VRu5", "space_group": "Immm", "property": "relaxed structure and formation energy", "method": {"name": "r²SCAN", "program": "dft", "known_error": "On magnetic metals in our tests, it missed measured formation enthalpies by 0.08 eV per atom and volumes by 2% on average. Its competing phases and elements may have used any of our builds. Put on one zero, their energies agreed within 0.13 meV per atom in nine of ten, but about one magnetic run in fifty ended in another state."}, "notes": ["A learned potential took the relaxation's first steps, and DFT finished it. No distortion of lower symmetry was looked for, except any that an order of spins or orbitals brings, so the crystal may be unstable against one.", "The hull is built from a list of measured and predicted phases of these elements, in the same method. Most of those were relaxed by a learned potential and then loosely by DFT, which in a few left the potential's cell as it was.", "In our tests the cohesive energies of 22 transition metals missed by 0.4 eV per atom on average, and a compound carries its elements' errors in proportion.", "The states at the Fermi level are averaged over about 0.1 eV.", "A label such as Zr1 counts that element's sites, in the structure's order.", "The formation energy is relative to ω-Zr (lower in r²SCAN than its usual form), bcc V and hcp Ru.", "Our list of phases has no other structure of this formula, so none was compared.", "r²SCAN can give a metal moments that are too large, or that the real one lacks, and can choose the wrong order."], "values": {"formation_energy_eV_per_atom": -0.603, "energy_above_hull_meV_per_atom": 4, "cohesive_energy_eV_per_atom": 6.46, "band_gap_eV": 0.0, "states_at_fermi_level_per_eV_per_atom": 0.34, "unenhanced_sommerfeld_coefficient_mJ_per_K2_per_mol_of_atoms": 0.8, "density_g_per_cm3": 8.69, "volume_Å3_per_atom": 17.58, "magnetic_order": "antiferromagnetic", "kind_of_order_is_decided_in_this_method": true, "net_moment_μB_per_formula_unit": 0.0, "dimensions_of_bonding": 3, "is_polar": false, "nearest_neighbours_Å": {"Zr–Ru": 2.82, "Zr–V": 2.86}, "neighbours": {"Zr1": "6 Ru (2 at 2.82, 2 at 2.83 and 2 at 2.84 Å), 2 V at 2.86 Å and 6 Zr (1 at 3.21, 4 at 3.30 and 1 at 3.35 Å)", "Zr2": "7 Ru (1 at 2.82, 3 at 2.83 and 3 at 2.85 Å), 1 V at 2.87 Å and 6 Zr at 3.23 to 3.31 Å", "V": "8 Zr (4 at 2.86 and 4 at 2.87 Å) and 6 Ru (4 at 3.26 and 2 at 3.28 Å)", "Ru1": "8 Zr (4 at 2.82 and 4 at 2.85 Å), 2 V at 3.28 Å and 4 Ru at 3.28 Å", "Ru2": "8 Zr (2 at 2.83, 2 at 2.84 and 4 at 2.85 Å), 2 V at 3.26 Å and 4 Ru (2 at 3.28 and 2 at 3.29 Å)", "Ru3": "8 Zr (2 at 2.82 and 6 at 2.83 Å) and 6 Ru (4 at 3.28 and 2 at 3.29 Å)"}, "lowest_mixture_of_other_formulas": [{"formula": "ZrRu", "space_group": "Pm-3m", "share_of_atoms": 0.778, "formation_energy_eV_per_atom": -0.72, "structure_is_from": "the Materials Project"}, {"formula": "Zr2V3Ru", "space_group": "R-3m", "share_of_atoms": 0.167, "formation_energy_eV_per_atom": -0.284, "structure_is_by_analogy": true}, {"formula": "Zr", "share_of_atoms": 0.056}], "energy_above_that_mixture_meV_per_atom": 4}, "structure": {"cell": {"a": 4.631, "b": 6.556, "c": 13.898}, "sites": [["Zr", "4g", 0, 0.2551, 0], ["Zr", "8l", 0, 0.2475, 0.3313], ["V", "2b", 0, 0.5, 0.5], ["Ru", "2c", 0.5, 0.5, 0], ["Ru", "4i", 0, 0, 0.1648], ["Ru", "4j", 0.5, 0, 0.3326]], "relaxed_in": "r²SCAN", "before_relaxation": {"source": "a calculated one from the Alexandria database", "space_group": "Immm", "cell": {"a": 4.644, "b": 6.577, "c": 13.946}, "sites": [["Zr", "4g", 0, 0.2526, 0], ["Zr", "8l", 0, 0.2484, 0.3324], ["V", "2b", 0, 0.5, 0.5], ["Ru", "2c", 0.5, 0.5, 0], ["Ru", "4i", 0, 0, 0.1652], ["Ru", "4j", 0.5, 0, 0.3327]]}}, "run_times": {"relaxation_and_ground_state": ["The learned potential PET-OMat, first guess at the structure, which DFT may not use (12 atoms): 13 s on 4 vCPUs (AMD EPYC).", "r²SCAN single point, 4 runs (12 atoms): from 10 s (144 k-points, light settings) to 23 s (192 k-points, spin-polarised, light settings) on 4 vCPUs (AMD EPYC), summing to 64 s.", "r²SCAN single point, 9 runs (spin-polarised): from 9 s (12 atoms, 240 k-points, light settings) to 77 s (24 atoms, 240 k-points) on 16 vCPUs (AMD EPYC), summing to 4.1 min.", "r²SCAN relaxation, 3 runs (spin-polarised): from 16 s (12 atoms, 200 k-points, 5 steps) to 1.8 min (24 atoms, 240 k-points, 4 steps) on 16 vCPUs (AMD EPYC), summing to 2.8 min.", "r²SCAN single point with band energies (24 atoms, 240 k-points, bands at 178 k-points, spin-polarised): 2.4 min on 16 vCPUs (AMD EPYC).", "Together these used 2.6 vCPU-hours."]}}